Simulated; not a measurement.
{"series": "The resistance of the Σ11 (110) twist boundary in cubic conductors", "what_changes": "the conductor, and with it any crystal structure and the boundary's lowest form, such as which element lies on its plane", "about": "These values are gathered from the members' own records, and the series may have further members that aren't given here. A pair of members is compared in the methods that have both. The methods disagree on it if two put it in opposite orders, each by more than any stated margin, and it's otherwise too close to tell if one is within that margin. Signs are counted likewise. A percentage is null where the mean size is within the margin. Agreement between methods doesn't show that they're right.", "quantities": [{"quantity": "the specific resistance at 300 K, in fΩ m²", "methods_and_checks": [{"for": ["Cu (fcc)", "Al (fcc)", "Mo (bcc)"], "about": "Landauer transmission from plane-wave DFT, in r²SCAN, PBEsol and LAK (the meta-GGA of Lebeda, Aschebrock and Kümmel), across one flat, ordered boundary that r²SCAN relaxed from potentials' proposals. The resistance leaves out the perfect crystals' ballistic one. This method missed its lab check. As a share of what measured polycrystals show for each boundary crossed, which is itself uncertain by up to twofold, the median resistance of clean coincidence boundaries was about 90% in Al, 20% in Cu and 20% in Ni. Against less certain measurements it was about 50% in Au and 80% in Mo. Aluminium's coherent twin resisted 9 times as much as in its one measurement, in each of two programs. Earlier studies by this method missed too, as real boundaries in bulk metals resisted more than the calculated ones."}, {"for": ["Ta (bcc)", "W (bcc)"], "about": "Landauer transmission from plane-wave DFT, in r²SCAN, PBEsol, LAK (the meta-GGA of Lebeda, Aschebrock and Kümmel) and PBEsol+SOC (with spin–orbit coupling), across one flat, ordered boundary that r²SCAN relaxed from potentials' proposals. The resistance leaves out the perfect crystals' ballistic one. This method missed its lab check. As a share of what measured polycrystals show for each boundary crossed, which is itself uncertain by up to twofold, the median resistance of clean coincidence boundaries was about 90% in Al, 20% in Cu and 20% in Ni. Against less certain measurements it was about 50% in Au and 80% in Mo. Aluminium's coherent twin resisted 9 times as much as in its one measurement, in each of two programs. Earlier studies by this method missed too, as real boundaries in bulk metals resisted more than the calculated ones."}], "members": [{"member": "Cu (fcc)", "r²SCAN": 0.222, "PBEsol": 0.22, "LAK": 0.229}, {"member": "Al (fcc)", "r²SCAN": 0.443, "PBEsol": 0.401, "LAK": 0.449}, {"member": "Mo (bcc)", "r²SCAN": 1.03, "PBEsol": 0.976, "LAK": 1.09}, {"member": "Ta (bcc)", "r²SCAN": 0.607, "PBEsol": 0.568, "LAK": 0.668, "PBEsol+SOC": 0.576}, {"member": "W (bcc)", "r²SCAN": 1.9, "PBEsol": 1.69, "LAK": 2.25, "PBEsol+SOC": 2.07}], "agreement": {"margin": 0.02, "all methods": {"on_each_member's_sign": {"agree": 5, "disagree": 0}, "on_each_pair's_order": {"agree": 10, "disagree": 0}}, "PBEsol against r²SCAN": {"on_each_member's_sign": {"agree": 5, "disagree": 0}, "on_each_pair's_order": {"agree": 10, "disagree": 0}, "mean_difference": -0.0694, "mean_absolute_difference_as_percent_of_the_mean_size": 8.3, "mean_absolute_difference_in_changes_between_members_as_percent_of_their_mean_size": 10.9}, "LAK against r²SCAN": {"on_each_member's_sign": {"agree": 5, "disagree": 0}, "on_each_pair's_order": {"agree": 10, "disagree": 0}, "mean_difference": 0.0968, "mean_absolute_difference_as_percent_of_the_mean_size": 11.5, "mean_absolute_difference_in_changes_between_members_as_percent_of_their_mean_size": 18.8}, "PBEsol+SOC against r²SCAN": {"on_each_member's_sign": {"agree": 2, "disagree": 0}, "on_each_pair's_order": {"agree": 1, "disagree": 0}, "mean_difference": 0.0695, "mean_absolute_difference_as_percent_of_the_mean_size": 8.0, "mean_absolute_difference_in_changes_between_members_as_percent_of_their_mean_size": 15.5}}}]}